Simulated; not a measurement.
{"formula": "Rh4Pt5Cu", "space_group": "P4/mmm", "property": "electric field gradients and quadrupole couplings", "method": {"name": "r²SCAN", "program": "dft", "known_error": "In our tests on 74 crystals, none a known magnet or with a U, 83 quadrupole couplings lay typically 10% from the measured ones, but small ones can be far off, and in four salts with nearly degenerate d orbitals Fe's Mössbauer splittings were mostly 1.6 to 3 times too large."}, "notes": ["Spin–orbit coupling is left out, which can move the gradients at and beside Pt. In our tests it moved some heavy elements' by next to nothing, and Bi's in Bi₂Se₃ by over half.", "The gradients are those of the magnetic state, whose order, uneven filling of the orbitals or slight distortion can give a site a gradient or an asymmetry that the structure's symmetry forbids.", "The remaining notes are on the crystal's structure and ground state.", "The magnetic orders were compared without spin–orbit coupling, which is strong on Rh, and can change which is lowest.", "r²SCAN can give a metal moments that are too large, or that the real one lacks, and can choose the wrong order."], "caution": "Some of these results are doubtful; see the notes after them.", "structure": {"cell": {"a": 2.739, "c": 19.146}, "sites": [["Rh", "2g", 0, 0, 0.1023], ["Rh", "2g", 0, 0, 0.3041], ["Pt", "1c", 0.5, 0.5, 0], ["Pt", "2h", 0.5, 0.5, 0.2033], ["Pt", "2h", 0.5, 0.5, 0.4055], ["Cu", "1b", 0, 0, 0.5]], "relaxed_in": "r²SCAN", "starting_structure": "a calculated one from the Alexandria database"}, "values": {"sites": null}, "ground_state": {"method": "r²SCAN", "program": "dft", "energy_above_hull_meV_per_atom": 22, "magnetic_order": "ferrimagnetic", "kind_of_order_is_decided_in_this_method": false}, "notes_on_the_results": {"notes": ["The gradients are for atoms at rest. Vzz is the tensor's principal value of largest size, in 10²¹ V/m², and η its asymmetry. A site's number counts its element's sites in the structure's order. None is given as a value, since a gradient at Pt didn't settle.", "The gradient at Pt1 didn't settle, since its Vzz of about −0.33 changes by 0.09 on a coarser mesh of k-points.", "At Pt2, Vzz = +2.12 along c and η = 0.", "At Pt3, Vzz = +4.94 along c and η = 0.", "By Löwdin's projections, Pt2's d orbitals hold 8.86 electrons, and dxy + dx²−y² − (dxz + dyz)/2 − dz² is +0.01, with z along the axis of Vzz; Pt3's d orbitals hold 9.00 electrons, and dxy + dx²−y² − (dxz + dyz)/2 − dz² is −0.09, with z along the axis of Vzz. These counts move charge from anions to cations, so they compare only between sites with like neighbours, and to about 0.03 electron. A positive imbalance makes Vzz more positive, but uneven p orbitals, which aren't counted, often outweigh it.", "Vzz at other sites: Rh1 −0.53, Rh2 −1.35, Cu −0.17.", "At another element's site that isn't called unsure, a coarser mesh of k-points may change the gradient by up to a quarter, or by 0.04 × 10²¹ V/m² where it is small.", "The remaining notes are on the crystal's structure and ground state.", "The magnetic order is undecided, since the lowest states are too close to rank with confidence."]}, "run_times": {"this_property": ["r²SCAN single point with electric field gradients, 2 runs (10 atoms, spin-polarised, 800 eV cutoff): 2.1 min (1,296 k-points) and 3.0 min (2,646 k-points) on 16 vCPUs (AMD EPYC).", "r²SCAN single point (10 atoms, 676 k-points, spin-polarised): 39 s on 16 vCPUs (AMD EPYC).", "Together these used 93 vCPU-minutes."]}}